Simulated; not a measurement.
{"material": "PdAl with Au on 1 of 12 Pd sites and Sn on 2 of 12 Al sites", "family": "alloyed compounds of solder joints and wire bonds", "design": {"compound": "PdAl", "pad_additive": "Au", "pad_percent": 10, "solder_additive": "Sn", "solder_percent": 20}, "formula": "Pd11AuAl10Sn2", "started_from": "a structure of the plain compound from a list of calculated crystals, which a learned potential may have relaxed", "space_group_of_that_start": "P2_13", "method": "r²SCAN, at 0 K, with the cell and atoms relaxed and without spin–orbit coupling", "check_against_measurements": {"summary": "For plain compounds the change of volume passed its check against diffraction, where differences between two missed by 1.6 percentage points (root mean square, 106 crystals), or 2.1 for those of Fe and Co (19). So did an additive's effect on it in alloys without Fe or Co, missing by 0.8 in 10 series. The heat was compared with calorimetry on 52 crystals, and on 11 additions, whose effects it missed by 3.7 kJ for each mole of atoms, against a bar of 2.5, and the energy above rivals is unchecked.", "properties": {"change of volume": {"bar": "missed, with an error in an additive's effect of 1.01 percentage points in alloys with Fe or Co, the only ones that missed, against a bar of 1 and 1.7 for predicting no change", "least_change_taken_as_resolved": "2.2 percentage points"}, "heat of reaction": {"bar": "missed, with an error in a change of 11 kJ for each mole of atoms, against a bar of 8 and 27 for predicting no change", "least_change_taken_as_resolved": "11.1 kJ/mol of atoms"}}}, "warnings": "The compound is in the lowest of the ordered structures that were tried, which isn't always the one that is known, and it may form only when hot or under pressure. Most measured compounds of Cu, Ni, Fe and Co give out more heat than is calculated, so a positive heat needn't mean that one doesn't form. The rivals are the elements and a list of binary compounds, calculated in the same way, with no solid solutions or ternary compounds. Phonons aren't tested.", "volume_change_on_forming_from_the_solid_elements_percent": -7.96, "heat_of_formation_kJ_per_mole_of_atoms": -77.13, "energy_above_its_rivals_kJ_per_mole_of_atoms": 4.11, "rivals_lowest_mixture_by_shares_of_the_atoms": {"AuSn": 0.083, "PdAl": 0.833, "PdSn": 0.083}, "largest_move_of_an_atom_on_relaxing_angstrom": 0.1, "largest_strain_of_the_cells_shape_percent": 0.4, "passes_the_test_of_stability": true, "test_of_stability": "On relaxing, no atom moves by over 0.6 Å and the cell's shape strains by at most 12%. The crystal also lies at most 5 kJ for each mole of atoms above its rivals, or, if the compound without additives already lies above its own rivals, at most 5 kJ more than that.", "volume_cubic_angstrom_per_atom": 15.184, "density_g_per_cm3": 8.543, "structure_before_relaxing": {"cell_angstrom": [[7.0091, 0.0, 0.0], [-3.5046, 6.0701, 0.0], [0.0, 0.0, 8.5844]], "symbols": ["Al", "Al", "Al", "Al", "Pd", "Au", "Pd", "Pd", "Al", "Sn", "Al", "Sn", "Pd", "Pd", "Pd", "Pd", "Al", "Al", "Al", "Al", "Pd", "Pd", "Pd", "Pd"], "fractional_positions": [[0.12652, 0.56326, 0.71837], [0.60341, 0.39659, 0.0517], [0.5, 0.0, 0.84489], [0.43674, 0.37348, 0.71837], [0.1968, 0.0984, 0.9508], [0.73493, 0.26507, 0.61747], [0.83333, 0.66667, 0.81427], [0.9016, 0.3032, 0.9508], [0.79319, 0.89659, 0.0517], [0.27007, 0.72993, 0.38504], [0.16667, 0.33333, 0.17822], [0.10341, 0.70681, 0.0517], [0.86347, 0.43173, 0.28413], [0.4016, 0.5984, 0.9508], [0.5, 0.0, 0.1476], [0.56827, 0.63653, 0.28413], [0.45985, 0.22993, 0.38504], [0.93674, 0.06326, 0.71837], [0.83333, 0.66667, 0.51156], [0.77007, 0.04015, 0.38504], [0.53013, 0.76507, 0.61747], [0.06827, 0.93173, 0.28413], [0.16667, 0.33333, 0.48093], [0.23493, 0.96987, 0.61747]]}, "structure_after_relaxing": {"cell_angstrom": [[7.0066, -0.0159, 0.0127], [-3.5171, 6.0867, 0.0002], [0.0154, 0.0092, 8.556]], "symbols": ["Al", "Al", "Al", "Al", "Pd", "Au", "Pd", "Pd", "Al", "Sn", "Al", "Sn", "Pd", "Pd", "Pd", "Pd", "Al", "Al", "Al", "Al", "Pd", "Pd", "Pd", "Pd"], "fractional_positions": [[0.13153, 0.56245, 0.72124], [0.59889, 0.39243, 0.05069], [0.50222, 0.0008, 0.84712], [0.42957, 0.37334, 0.72015], [0.20043, 0.10799, 0.94822], [0.73375, 0.26718, 0.61497], [0.82658, 0.6617, 0.80727], [0.89747, 0.29083, 0.94761], [0.79093, 0.89888, 0.04748], [0.27291, 0.73074, 0.39067], [0.16698, 0.32728, 0.17703], [0.09972, 0.70673, 0.04678], [0.85335, 0.4215, 0.28698], [0.40814, 0.59766, 0.95096], [0.51174, 0.01132, 0.14783], [0.57604, 0.63473, 0.27879], [0.45587, 0.23653, 0.38308], [0.93834, 0.05978, 0.72038], [0.82899, 0.67391, 0.50996], [0.77542, 0.03896, 0.38078], [0.53903, 0.76768, 0.62669], [0.06372, 0.94177, 0.28557], [0.16481, 0.32357, 0.48455], [0.23357, 0.97223, 0.6252]]}, "additives_sites": "One ordered arrangement, the lowest that the learned potential PET-MAD found on relaxing candidates. It also gave the starting volume.", "run_times": ["search of arrangements with the learned potential PET-MAD (24 atoms): 46 s on 16 vCPUs (AMD EPYC).", "r²SCAN relaxation of the cell (24 atoms): 372 s on 16 vCPUs (Intel Xeon).", "r²SCAN relaxation of the cell (24 atoms): 275 s on 60 vCPUs (AMD EPYC).", "r²SCAN bands in the DFT code (24 atoms): 52 s on 60 vCPUs (AMD EPYC)."]}